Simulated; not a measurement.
{"formula": "Cs2CoNpO6", "space_group": "I4/mmm", "property": "refractive index and optical absorption", "method": {"name": "r²SCAN+U by independent particles, moved to HSE06's gap, without excitons, local fields, phonons or spin–orbit coupling", "program": "dft", "known_error": "We have no test on magnets, and in our tests on 54 other crystals with direct gaps over 1.2 eV, it missed the refractive index measured below the gap by 3% on average."}, "notes": ["Spin–orbit coupling, which is left out, narrows the band gap by an estimated 0.10 eV, and may move the onsets by as much.", "The onsets share the error of HSE06's gap. In our tests on 44 magnetic insulators of 3d metals, HSE06 missed the measured gap, mostly an edge of absorption, by 0.7 eV on average, and was usually too wide.", "The remaining notes are on the crystal's structure and ground state.", "In our tests on oxides, the gap in r²SCAN with a U missed measured ones by 0.5 eV on average, and was about as often too wide as too narrow.", "r²SCAN+U can choose the wrong magnetic order, or give one to a crystal that really has none."], "caution": "Some of these results are doubtful; see the notes after them.", "values": {"refractive_index_at_long_wavelengths": 2.25, "electronic_permittivity": 5.05, "refractive_index_at_589_nm": 2.49, "refractive_index_at_589_nm_by_polarisation": {"across c": 2.7, "along c": 2.0}, "birefringence_at_long_wavelengths": 0.439, "birefringence_at_589_nm": 0.702, "abbe_number": null, "onset_of_direct_absorption_at_1_per_μm_eV": 2.66, "onset_above_band_gap_eV": 0.62, "onset_of_direct_absorption_at_10_per_μm_eV": 2.69, "direct_absorption_at_589_nm_per_μm": 0.011, "efficiency_of_an_ideal_solar_cell_0.5_μm_thick_by_direct_absorption_percent": 7.9}, "structure": {"cell": {"a": 5.583, "c": 11.249}, "sites": [["Cs", "4d", 0, 0.5, 0.25], ["Co", "2a", 0, 0, 0], ["Np", "2b", 0, 0, 0.5], ["O", "4e", 0, 0, 0.3352], ["O", "8h", 0.2328, 0.2328, 0]], "relaxed_in": "r²SCAN+U (U = 2.3 eV on Co)", "starting_structure": "a calculated one from the Alexandria database"}, "ground_state": {"method": "r²SCAN+U", "program": "dft", "energy_above_hull_meV_per_atom": 134, "magnetic_order": "antiferromagnetic"}, "notes_on_the_results": {"notes": ["Every transition is moved up by 1.42 eV, which makes the least direct gap 2.04 eV, as in HSE06. That is also its band gap.", "The transition across r²SCAN+U's least direct gap is forbidden or nearly so: its Kane energy 2|p|²/m is under 0.01 eV. The first transition at that point whose mean Kane energy is 1 eV or more lies 2.48 eV higher.", "Direct absorption that is under 1 per μm, but can still matter in a thick piece, begins at the least direct gap of 2.04 eV.", "Some polarisation reaches 1 per μm at 2.66 eV, and at 3.20 eV all of them do, a spread of 0.54 eV. By axis, it is first reached at 2.66 eV across c and 3.20 eV along c.", "Up to 9 eV, the mean ε₂, smoothed by 0.1 eV, has 5 peaks, of which the lowest in energy and the most prominent are 3.4 at 2.8 eV, 9.2 at 3.4 eV, 4.2 at 4.9 eV and 3.5 at 6.0 eV.", "Light of 589 nm lies above the direct gap, so the index there is the real part of a complex one, which we haven't tested and which can change fast with the wavelength. The mean index rises by 0.4015 from 656 to 486 nm, for an Abbe number of 3.7, which doesn't count, since the crystal absorbs at or near those wavelengths.", "Sunlight (AM1.5G) offers 13.7 mA/cm² above the band gap of 2.04 eV, of which a film 500 nm thick on a mirror, with no reflection at its front, absorbs 5.0. With only the radiative loss of a perfect absorber with that gap, a film's efficiency would be 7.9%. That is as uncertain as the absorption near the edge.", "The shift exceeds the gap that it corrects, so the strength of the absorption near the edge is uncertain. Where that absorption is strong, the index is uncertain too, even at long wavelengths. In a magnet one shift for all transitions is crude, and those within an ion's own shell, which colour many such crystals, are missing. If p, d or f levels of Np form a band edge, spin–orbit coupling mixes them, which can brighten a weak or forbidden transition, though not one that parity forbids, and can shrink the spread between polarisations. r²SCAN+U misplaces the f levels of Np, so the transitions from or to them are unreliable.", "The order of its spins splits polarisations that the given structure makes alike, so the spread of the onsets is unsure, and the birefringence may owe something to that order."]}, "run_times": {"this_property": ["HSE06 single point with band energies (20 atoms, 3×3×3 k-mesh, bands at 5 k-points, spin-polarised): 6.5 min on 16 vCPUs (Intel Xeon).", "r²SCAN+U single point with independent-particle optics, 2 runs (20 atoms, 128 k-points, spin-polarised): 54 s (1 k-point for the optics, 62 empty bands) and 16 min (104 empty bands, k·p interpolation between the k-points) on 16 vCPUs (Intel Xeon).", "Together these used 6.2 vCPU-hours."]}}